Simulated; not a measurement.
{"subject": "A step of wet etching: the Ge–Si bond of Ge(GeH₃)(SiH₃)(OH)–SiH₃, attacked in water by OH⁻, with 3 further water molecules", "context": "The cluster is a free molecule that stands for one site of SiGe, with no lattice to hold it. The etchant is met in TMAH, KOH and ammonia baths. Clusters and etchants are crossed systematically, so this needn't be a workable etch, and one step's rate isn't a film's etch rate.", "cluster_smiles": "[OH][Ge:1]([SiH3])([GeH3])[SiH3:2]", "etchant_smiles": "[OH-:3]", "numbered_atoms": "1 is the centre, 2 leaves it, and 3 or an atom like it attacks. Protons on N, O, S and halogens are free to move, so the names are of the starting forms.", "total_charge": -1, "method": {"search": "A learned potential (OrbMol-v2), with a correction for the solvent that we fitted to DFT, searched at random for the complexes, intermediates and saddles, with protons passing directly or by way of the other molecules. It kept only paths on which the named etchant breaks the named bond, though a water may bind the centre too, and which leave the cluster's other bonds whole. So an attack by another of the molecules, on another bond or on a capping group may be faster. Most of that search ran on a quicker network that we taught to copy the potential, which then refined the lowest. All structures are closed shells, so no path by way of radicals, or of the solid's own electrons and holes, was searched.", "structures_and_vibrations": "B3LYP-D4 in PySCF, in a C-PCM continuum of water with SMD's radii (but at least 2 Å for metals), then converged the lowest candidates, followed each saddle downhill to both its ends by relaxations in short steps, and gave the vibrations, by differences of its forces. Its basis is def2-SVP on H to F, and def2-TZVP on heavier atoms without the main groups' f functions, with diffuse functions on N, chalcogens and halogens. Every structure, vibration and energy here is from DFT or beyond. ", "energies": "Final energies are single points by PySCF, in the def2-TZVPD basis with density fitting, in SMD's continuum of water at 25 °C, with SMD18's radii for Br and I and at least 2 Å for each metal. Elements past Kr have def2's scalar-relativistic core potentials, and there is no other relativity, no spin–orbit coupling and no counterpoise correction. The second continuum is C-PCM, with 1.2 times the van der Waals radii (1.32 Å for H, and at least 2.4 Å for metals) and no surface tensions. The values in a vacuum are on the same structures. There most ions with two or more negative charges don't bind their last electrons, which only the basis holds in. CCSD(T) is a composite estimate of its basis limit in a vacuum, with ωB97M-V's solvation energy added: Hartree–Fock in quadruple zeta, MP2's correlation extrapolated from triple and quadruple zeta (both by PySCF), and Psi4's DLPNO-CCSD(T) less its local MP2 in triple zeta, with its normal cut-offs, but for a tight one on pairs and looser ones on triples. The bases are jun-cc-pV(n+d)Z for H, B to F and Al to Cl, cc-pwCVnZ for the d block, and aug-cc-pwCVnZ less its highest diffuse shell for the heavier p block, with core potentials from Cu on. The d block's outer cores and the heavier p block's d shells are correlated, and other cores are frozen. On 14 small reactions of ours, the local approximation was 0.014 eV (0.6% of their mean size) from canonical CCSD(T) on average, and at most 0.04 eV (3%), and bound every complex a little too weakly.", "charges_and_bond_orders": "Charges, Wiberg's bond orders (both in intrinsic atomic orbitals) and frontier levels are ωB97M-V's in SMD. Atoms are numbered by their lines in that point's own structure, and angles are in degrees.", "free_energies": "A free energy adds to each method's energy the zero-point and thermal terms of a rigid rotor and harmonic oscillator, with Grimme's free-rotor entropy for soft modes, at 1 mol/L. Each state is the lowest arrangement that was found for it, with no symmetry number or entropy of conformers, so values are for one bond. Changes of conformer and of hydrogen bonds, the moves of protons away from an intermediate's centre or within the reactants' and products' complexes, and a metal's uptake of water are all taken to be fast.", "barriers_and_rates": "The barrier is the largest rise in free energy along the path, from the separate reactants, their complex, or any intermediate that is reached before that rise's top. B3LYP-D4, with estimated thermal terms, judges which minima off the path are so reached. But where such a minimum seemed deep enough to raise the barrier, and its way in lay within about 30 kJ/mol of that top, ωB97M-V at 25 °C settles it for all methods. Every method's barrier is along the path that is lowest by ωB97M-V, which needn't be its own lowest. Rates are Eyring's, with no tunnelling or recrossing. The continuum is that of pure water at 25 °C at every temperature, which is a rough stand-in for a hot or concentrated bath, and its own entropy is counted in the energy. Bringing molecules together costs a gas's entropy here, so a barrier from the separate reactants probably grows too fast with temperature, by roughly 15 kJ/mol in 100 K, and these rates give no reliable activation energy."}, "known_errors": "These calculations missed their check against measurements, in every method. On 31 measured rates of molecules in water, ωB97M-V's barriers are 13 kJ/mol (17%) off on average, which is over a hundredfold in rate. It orders 49 of 53 clearly different pairs of molecules' rates rightly, but its differences are about as far off as the measured ones are large. Against 19 etch rates of Si, Ge and their compounds, each taken as one site's barrier, it's 27 kJ/mol (30%) off, and orders only 16 of 21 clear pairs rightly, so it doesn't predict selectivities. Its 22 activation energies are 30 kJ/mol (51%) too low on average. No molecule tested an oxidation, fluoride's attack on Si, or any bond of Si or Ge but Si–O, and nothing tested HfO₂, ZrO₂, a low-k film or any III–V compound but AlN. For bonds of Ge, ωB97M-V rightly makes SiGe slower than Si in TMAH, but with a barrier 40 kJ/mol (46%) too high. That of Ge in H₂O₂ is 57 (83%) too high, which wrongly makes it slower than Si there, though it really etches far faster. Water's own path also runs in such a bath, so a barrier above water's doesn't mean that this etchant slows the step. In our own tests, three new searches in place of the one, with an earlier and less thorough way of following them up, moved 102 barriers by 4 kJ/mol (6%) on average, 13 of them by over 10, and by at most 26. Converging and vibrating the structures again in a triple-zeta basis on every atom moved 21 smaller cases' barriers by 1.2 kJ/mol (1.4%) on average, and by at most 4. The forces leave out the grid's response. Adding it, on a finer grid, moved 34 structures' free energies by 0.3 kJ/mol on average (0.4% of a typical barrier), and by at most 3.", "separate_reactants": {"about": "The zero of every level is the cluster alone at 1 mol/L, and the etchant together with its waters at 1 mol/L, each in the continuum.", "cluster": {"centre": "Ge2", "centre's_charge": 0.37, "centre's_neighbours": [{"atoms": "Ge2–Si4", "group": "SiH₃, which leaves", "length_ang": 2.404, "bond_order": 0.96, "charge": 0.42}, {"atoms": "Ge2–O1", "group": "OH", "length_ang": 1.852, "bond_order": 0.73, "charge": -0.89, "hydrogen_bonds_accepted": 0, "angle_from_the_leaving_atom": 107}, {"atoms": "Ge2–Si3", "group": "SiH₃", "length_ang": 2.397, "bond_order": 0.97, "charge": 0.44, "angle_from_the_leaving_atom": 113}, {"atoms": "Ge2–Ge5", "group": "GeH₃", "length_ang": 2.45, "bond_order": 0.95, "charge": 0.27, "angle_from_the_leaving_atom": 113}], "highest_filled_eV": -9.115, "lowest_empty_eV": 0.834}, "etchant_with_its_waters": {"molecules": "OH⁻ + 3 H₂O", "highest_filled_eV": -9.85}}, "mechanism": "associative: the centre takes a new group, and the bond breaks afterwards", "lowest_path_found": [{"point": "the reactants' complex", "molecules": "Ge₂Si₂H₉O⁻ + 4 H₂O", "free_energy_at_25_C_kJ_per_mol": {"ωB97M-V": 13.3, "PBE0-D3(BJ)": 7.6, "r²SCAN-D4": 3.8, "LC-ωPBE-D3(BJ)": 13.9, "ωB97M-V in C-PCM": 9.9}, "energy_without_thermal_terms_by_ωB97M-V_kJ_per_mol": -52.8, "centre": "Ge2", "centre's_charge": 0.39, "centre's_neighbours": [{"atoms": "Ge2–Si5", "group": "SiH₃, which leaves", "length_ang": 2.406, "bond_order": 0.95, "charge": 0.39}, {"atoms": "Ge2–O1", "group": "O", "length_ang": 1.791, "bond_order": 0.86, "charge": -0.95, "hydrogen_bonds_accepted": 3, "angle_from_the_leaving_atom": 109}, {"atoms": "Ge2–Si3", "group": "SiH₃", "length_ang": 2.407, "bond_order": 0.95, "charge": 0.38, "angle_from_the_leaving_atom": 111}, {"atoms": "Ge2–Ge4", "group": "GeH₃", "length_ang": 2.455, "bond_order": 0.94, "charge": 0.23, "angle_from_the_leaving_atom": 110}]}, {"point": "saddle 1", "what": "Between the two ends of its descents, Ge2–O8 forms and H23 moves from O8 to O6.", "unstable_mode_per_cm": "753i", "that_mode_mostly_changes": ["O6–H23", "O8–H23"], "free_energy_at_25_C_kJ_per_mol": {"ωB97M-V": 31.3, "PBE0-D3(BJ)": 35.7, "r²SCAN-D4": 27.9, "LC-ωPBE-D3(BJ)": 35.6, "ωB97M-V in C-PCM": 29.7}, "energy_without_thermal_terms_by_ωB97M-V_kJ_per_mol": -29.6, "centre": "Ge2", "centre's_charge": 0.37, "centre's_neighbours": [{"atoms": "Ge2–Si5", "group": "SiH₃, which leaves", "length_ang": 2.392, "bond_order": 0.96, "charge": 0.43}, {"atoms": "Ge2–O1", "group": "OH", "length_ang": 1.886, "bond_order": 0.65, "charge": -0.92, "hydrogen_bonds_accepted": 0, "angle_from_the_leaving_atom": 106}, {"atoms": "Ge2–Si3", "group": "SiH₃", "length_ang": 2.392, "bond_order": 0.96, "charge": 0.43, "angle_from_the_leaving_atom": 115}, {"atoms": "Ge2–Ge4", "group": "GeH₃", "length_ang": 2.44, "bond_order": 0.97, "charge": 0.27, "angle_from_the_leaving_atom": 115}, {"atoms": "Ge2–O8", "group": "OH₂", "length_ang": 2.743, "bond_order": 0.1, "charge": -0.83, "hydrogen_bonds_accepted": 1, "angle_from_the_leaving_atom": 73}], "other_changing_bonds": [{"atoms": "O6–H23", "length_ang": 1.252, "bond_order": 0.4}, {"atoms": "O8–H23", "length_ang": 1.178, "bond_order": 0.47}]}, {"point": "intermediate 1", "what": "an adduct", "molecules": "Ge₂Si₂H₁₁O₂⁻ + 3 H₂O", "free_energy_at_25_C_kJ_per_mol": {"ωB97M-V": 27.7, "PBE0-D3(BJ)": 35.1, "r²SCAN-D4": 29.6, "LC-ωPBE-D3(BJ)": 33.7, "ωB97M-V in C-PCM": 26.6}, "energy_without_thermal_terms_by_ωB97M-V_kJ_per_mol": -38.3, "centre": "Ge2", "centre's_charge": 0.38, "centre's_neighbours": [{"atoms": "Ge2–Si5", "group": "SiH₃, which leaves", "length_ang": 2.392, "bond_order": 0.96, "charge": 0.41}, {"atoms": "Ge2–O1", "group": "OH", "length_ang": 2.174, "bond_order": 0.34, "charge": -0.87, "hydrogen_bonds_accepted": 2, "angle_from_the_leaving_atom": 88}, {"atoms": "Ge2–Si3", "group": "SiH₃", "length_ang": 2.389, "bond_order": 0.97, "charge": 0.43, "angle_from_the_leaving_atom": 122}, {"atoms": "Ge2–Ge4", "group": "GeH₃", "length_ang": 2.44, "bond_order": 0.96, "charge": 0.26, "angle_from_the_leaving_atom": 118}, {"atoms": "Ge2–O9", "group": "OH", "length_ang": 2.041, "bond_order": 0.45, "charge": -0.92, "hydrogen_bonds_accepted": 1, "angle_from_the_leaving_atom": 95}]}, {"point": "held point 1", "what": "No lower saddle was found for this part, in which Ge2–Si5 breaks. In its place this is the structure relaxed with Ge2–Si5 held apart, from which DFT falls to the bonded side when it's let go.", "force_left_on_that_bond_eV_per_ang": 0.01, "free_energy_at_25_C_kJ_per_mol": {"ωB97M-V": 78.5, "PBE0-D3(BJ)": 84.3, "r²SCAN-D4": 82.7, "LC-ωPBE-D3(BJ)": 96.0, "ωB97M-V in C-PCM": 73.7}, "energy_without_thermal_terms_by_ωB97M-V_kJ_per_mol": 19.9, "centre": "Ge2", "centre's_charge": 0.87, "centre's_neighbours": [{"atoms": "Ge2–Si5", "group": "SiH₃, which leaves", "length_ang": 3.91, "bond_order": 0.04, "charge": -0.3}, {"atoms": "Ge2–O1", "group": "OH", "length_ang": 1.825, "bond_order": 0.75, "charge": -0.85, "hydrogen_bonds_accepted": 1, "angle_from_the_leaving_atom": 155}, {"atoms": "Ge2–Si3", "group": "SiH₃", "length_ang": 2.401, "bond_order": 0.95, "charge": 0.42, "angle_from_the_leaving_atom": 72}, {"atoms": "Ge2–Ge4", "group": "GeH₃", "length_ang": 2.449, "bond_order": 0.92, "charge": 0.23, "angle_from_the_leaving_atom": 93}, {"atoms": "Ge2–O7", "group": "OH", "length_ang": 1.836, "bond_order": 0.7, "charge": -0.86, "hydrogen_bonds_accepted": 1, "angle_from_the_leaving_atom": 58}], "other_imaginary_modes_counted_as_real_per_cm": ["2i"]}, {"point": "intermediate 2", "what": "an intermediate with the bond broken and a new group on the centre", "molecules": "Ge₂SiH₈O₂ + SiH₃⁻ + 3 H₂O", "free_energy_at_25_C_kJ_per_mol": {"ωB97M-V": 74.8, "PBE0-D3(BJ)": 79.6, "r²SCAN-D4": 77.4, "LC-ωPBE-D3(BJ)": 92.8, "ωB97M-V in C-PCM": 70.3}, "energy_without_thermal_terms_by_ωB97M-V_kJ_per_mol": 9.2, "centre": "Ge2", "centre's_charge": 0.85, "centre's_neighbours": [{"atoms": "Ge2–Si5", "group": "SiH₃, which leaves", "length_ang": 4.161, "bond_order": 0, "charge": -0.27}, {"atoms": "Ge2–O1", "group": "OH", "length_ang": 1.832, "bond_order": 0.73, "charge": -0.86, "hydrogen_bonds_accepted": 1, "angle_from_the_leaving_atom": 95}, {"atoms": "Ge2–Si3", "group": "SiH₃", "length_ang": 2.4, "bond_order": 0.95, "charge": 0.41, "angle_from_the_leaving_atom": 66}, {"atoms": "Ge2–Ge4", "group": "GeH₃", "length_ang": 2.441, "bond_order": 0.94, "charge": 0.27, "angle_from_the_leaving_atom": 150}, {"atoms": "Ge2–O9", "group": "OH", "length_ang": 1.827, "bond_order": 0.74, "charge": -0.86, "hydrogen_bonds_accepted": 1, "angle_from_the_leaving_atom": 50}]}, {"point": "saddle 2", "what": "Between the two ends of its descents, H25 moves from O9 to Si5.", "unstable_mode_per_cm": "1187i", "that_mode_mostly_changes": ["O9–H25", "Si5–H25"], "free_energy_at_25_C_kJ_per_mol": {"ωB97M-V": 88.3, "PBE0-D3(BJ)": 87.1, "r²SCAN-D4": 75.6, "LC-ωPBE-D3(BJ)": 99.7, "ωB97M-V in C-PCM": 86.1}, "energy_without_thermal_terms_by_ωB97M-V_kJ_per_mol": 36.1, "centre": "Ge2", "centre's_charge": 0.86, "centre's_neighbours": [{"atoms": "Ge2–Si5", "group": "SiH₃, which leaves", "length_ang": 4.108, "bond_order": 0, "charge": 0.01}, {"atoms": "Ge2–O1", "group": "OH", "length_ang": 1.832, "bond_order": 0.74, "charge": -0.91, "hydrogen_bonds_accepted": 0, "angle_from_the_leaving_atom": 105}, {"atoms": "Ge2–Si3", "group": "SiH₃", "length_ang": 2.403, "bond_order": 0.94, "charge": 0.4, "angle_from_the_leaving_atom": 68}, {"atoms": "Ge2–Ge4", "group": "GeH₃", "length_ang": 2.448, "bond_order": 0.93, "charge": 0.23, "angle_from_the_leaving_atom": 142}, {"atoms": "Ge2–O9", "group": "OH", "length_ang": 1.799, "bond_order": 0.81, "charge": -0.89, "hydrogen_bonds_accepted": 2, "angle_from_the_leaving_atom": 44}], "other_changing_bonds": [{"atoms": "Si5–H25", "length_ang": 1.828, "bond_order": 0.56}, {"atoms": "O9–H25", "length_ang": 1.254, "bond_order": 0.38}]}, {"point": "the products' complex", "molecules": "Ge₂SiH₇O₂⁻ + SiH₄ + 3 H₂O", "free_energy_at_25_C_kJ_per_mol": {"ωB97M-V": 1.5, "PBE0-D3(BJ)": 17.0, "r²SCAN-D4": 1.9, "LC-ωPBE-D3(BJ)": 11.0, "ωB97M-V in C-PCM": 2.6}, "energy_without_thermal_terms_by_ωB97M-V_kJ_per_mol": -55.0, "centre": "Ge2", "centre's_charge": 0.89, "centre's_neighbours": [{"atoms": "Ge2–Si5", "group": "SiH₄, which leaves", "length_ang": 4.118, "bond_order": 0, "charge": 0.57}, {"atoms": "Ge2–O1", "group": "OH", "length_ang": 1.871, "bond_order": 0.64, "charge": -0.87, "hydrogen_bonds_accepted": 1}, {"atoms": "Ge2–Si3", "group": "SiH₃", "length_ang": 2.413, "bond_order": 0.92, "charge": 0.38}, {"atoms": "Ge2–Ge4", "group": "GeH₃", "length_ang": 2.462, "bond_order": 0.9, "charge": 0.19}, {"atoms": "Ge2–O9", "group": "O", "length_ang": 1.75, "bond_order": 0.97, "charge": -1.0, "hydrogen_bonds_accepted": 2}], "imaginary_modes_counted_as_real_per_cm": ["14i"]}], "barrier": {"at_25_C_kJ_per_mol": {"ωB97M-V": 88.3, "PBE0-D3(BJ)": 87.1, "r²SCAN-D4": 82.7, "LC-ωPBE-D3(BJ)": 99.7, "ωB97M-V in C-PCM": 86.1}, "range_over_the_methods_kJ_per_mol": 17.0, "that_range_as_percent_of_ωB97M-V's_barrier": 19, "by_ωB97M-V_it_runs": "from the separate reactants to saddle 2", "its_parts_by_ωB97M-V_kJ_per_mol": {"energy_in_a_vacuum": -35.2, "the_continuum": 71.3, "zero_point_energy": -2.1, "thermal_enthalpy": -1.4, "minus_T_times_entropy": 55.6}, "the_same_rise_by_the_structures'_B3LYP-D4_kJ_per_mol": 94.8}, "rates": [{"celsius": 25, "barrier_by_ωB97M-V_kJ_per_mol": 88.3, "log10_of_the_rate_per_second_with_1_mol_per_L_of_etchant": {"ωB97M-V": -2.7, "PBE0-D3(BJ)": -2.5, "r²SCAN-D4": -1.7, "LC-ωPBE-D3(BJ)": -4.7, "ωB97M-V in C-PCM": -2.3}, "log10_of_the_dilute_rate_constant_from_the_separate_reactants_by_ωB97M-V_L_per_mol_s": -2.7}, {"celsius": 80, "barrier_by_ωB97M-V_kJ_per_mol": 98.4, "log10_of_the_rate_per_second_with_1_mol_per_L_of_etchant": {"ωB97M-V": -1.7, "PBE0-D3(BJ)": -1.5, "r²SCAN-D4": -0.8, "LC-ωPBE-D3(BJ)": -3.4, "ωB97M-V in C-PCM": -1.4}}], "another_path": {"mechanism": "direct: no adduct of the new group was found to lie on the path", "points": ["the reactants' complex", {"point": "held point 2", "what": "No lower saddle was found for this part, in which Ge2–O6 forms and Ge2–Si5 breaks. In its place this is the structure relaxed with Ge2–Si5 held apart, from which DFT falls to the bonded side when it's let go.", "force_left_on_that_bond_eV_per_ang": 0.02, "free_energy_at_25_C_kJ_per_mol": {"ωB97M-V": 86.1, "PBE0-D3(BJ)": 94.3, "r²SCAN-D4": 92.7, "LC-ωPBE-D3(BJ)": 104.0, "ωB97M-V in C-PCM": 87.5}, "energy_without_thermal_terms_by_ωB97M-V_kJ_per_mol": 23.8, "centre": "Ge2", "centre's_charge": 0.87, "centre's_neighbours": [{"atoms": "Ge2–Si5", "group": "SiH₃, which leaves", "length_ang": 3.909, "bond_order": 0.04, "charge": -0.3}, {"atoms": "Ge2–O1", "group": "OH", "length_ang": 1.828, "bond_order": 0.72, "charge": -0.87, "hydrogen_bonds_accepted": 1, "angle_from_the_leaving_atom": 59}, {"atoms": "Ge2–Si3", "group": "SiH₃", "length_ang": 2.406, "bond_order": 0.94, "charge": 0.41, "angle_from_the_leaving_atom": 71}, {"atoms": "Ge2–Ge4", "group": "GeH₃", "length_ang": 2.448, "bond_order": 0.94, "charge": 0.25, "angle_from_the_leaving_atom": 96}, {"atoms": "Ge2–O6", "group": "OH", "length_ang": 1.846, "bond_order": 0.71, "charge": -0.8, "hydrogen_bonds_accepted": 2, "angle_from_the_leaving_atom": 156}]}, "intermediate 2", "saddle 2", "the products' complex"], "barrier_at_25_C_kJ_per_mol": {"ωB97M-V": 88.3, "PBE0-D3(BJ)": 94.3, "r²SCAN-D4": 92.7, "LC-ωPBE-D3(BJ)": 104.0, "ωB97M-V in C-PCM": 87.5}}, "net_reaction": {"about": "That bond's reaction with the neutral reagent, between separate molecules in the continuum with no explicit water, each at 1 mol/L but for water, which is pure. Against eight measured equilibria, ωB97M-V's net reactions are 28 kJ/mol (109%) too favourable for the four in which HF replaces a borate's OH, and 6 (47%) off on average for the rest.", "smiles": "O + [OH][Ge]([SiH3])([SiH3])[GeH3] >> [OH][Ge]([OH])([SiH3])[GeH3] + [SiH4]", "free_energy_at_25_C_kJ_per_mol": {"ωB97M-V": -28.4, "PBE0-D3(BJ)": -11.4, "r²SCAN-D4": -24.0, "LC-ωPBE-D3(BJ)": -18.3, "CCSD(T)": -21.1, "ωB97M-V in C-PCM": -27.6}, "energy_without_thermal_terms_by_ωB97M-V_kJ_per_mol": -10.7}, "starts_in_the_search": 8901, "series": ["Ge(OH)–SiH₃, with SiH₃ or GeH₃ on the centre, in which what changes is the number of GeH₃ groups on the centre", "Ge(GeH₃)(SiH₃)(OH)–SiH₃ with each etchant"], "structures_ang": {"the separate cluster": ["O 1.771 1.108 -0.641", "Ge 0.287 0.141 -0.099", "Si 0.921 -2.104 -0.653", "Si 0.048 0.493 2.266", "Ge -1.637 0.952 -1.382", "H 1.632 2.059 -0.512", "H 2.165 -2.480 0.067", "H -0.170 -3.029 -0.253", "H 1.152 -2.228 -2.116", "H 1.267 0.031 2.982", "H -0.153 1.938 2.547", "H -1.126 -0.265 2.771", "H -2.907 0.175 -0.982", "H -1.387 0.758 -2.891", "H -1.862 2.452 -1.104"], "the reactants' complex": ["O -0.165 0.993 -0.132", "Ge 0.601 -0.605 -0.389", "Si 0.421 -1.908 1.627", "Ge -0.591 -1.756 -2.200", "Si 2.907 -0.286 -0.994", "O -0.132 1.852 2.317", "O -2.754 0.786 -0.288", "O 0.969 2.939 -1.446", "O -2.738 0.835 2.520", "H -2.866 0.758 1.548", "H 1.113 -1.245 2.766", "H -1.005 -2.100 2.004", "H 1.034 -3.251 1.435", "H -0.543 -0.929 -3.505", "H -2.081 -1.963 -1.836", "H 0.016 -3.145 -2.501", "H 3.596 0.587 -0.004", "H 3.032 0.348 -2.334", "H 3.621 -1.592 -1.034", "H -0.088 1.510 1.357", "H -1.738 0.864 -0.266", "H -2.924 -0.077 -0.695", "H 0.521 2.170 -0.959", "H 1.031 2.645 -2.366", "H 0.581 1.393 2.785", "H -1.818 1.178 2.589"], "saddle 1": ["O 0.267 2.978 -2.006", "Ge -0.194 1.389 -1.100", "Si -1.993 1.984 0.361", "Ge 1.925 0.969 0.034", "Si -0.755 -0.197 -2.799", "O -0.396 -0.968 2.570", "O 0.835 -3.058 -0.105", "O -0.853 -0.943 0.185", "O 1.895 -2.242 2.426", "H -0.484 3.313 -2.520", "H -3.199 1.155 0.098", "H -1.602 1.816 1.784", "H -2.371 3.412 0.161", "H 2.484 -0.425 -0.309", "H 2.959 2.027 -0.413", "H 1.772 1.069 1.565", "H 0.202 -1.333 -2.812", "H -0.708 0.448 -4.143", "H -2.128 -0.730 -2.604", "H -0.310 -0.051 2.864", "H 1.313 -2.912 0.739", "H 0.178 -2.313 -0.103", "H -0.665 -0.925 1.348", "H -1.784 -1.172 0.061", "H 1.041 -1.704 2.526", "H 2.571 -1.588 2.194"], "intermediate 1": ["O -0.133 1.818 -0.345", "Ge 0.349 -0.193 0.326", "Si -0.228 -0.954 -1.864", "Ge 2.623 0.560 0.787", "Si -1.302 0.061 2.037", "O -1.462 -3.589 0.967", "O -2.697 2.076 -0.948", "O 1.520 2.327 -2.354", "O 0.761 -2.140 0.783", "H 0.061 2.450 0.363", "H -1.123 -2.140 -1.771", "H 0.999 -1.383 -2.590", "H -0.915 0.071 -2.689", "H 3.344 -0.368 1.794", "H 2.643 1.994 1.366", "H 3.473 0.579 -0.507", "H -1.065 -0.876 3.170", "H -1.300 1.446 2.582", "H -2.666 -0.210 1.506", "H -1.911 -3.445 0.121", "H -0.620 -3.046 0.897", "H -3.077 1.192 -0.841", "H 2.332 1.852 -2.122", "H -1.724 1.967 -0.717", "H 0.898 2.147 -1.584", "H 1.219 -2.195 1.635"], "held point 1": ["O -1.598 1.009 -0.789", "Ge -0.307 0.195 0.212", "Si -0.703 0.859 2.485", "Ge -0.231 -2.181 -0.376", "Si 3.086 0.041 2.149", "O -1.182 0.053 -3.336", "O 1.202 1.021 -0.427", "O 1.528 0.356 -3.026", "O -4.133 0.602 0.188", "H -1.543 0.688 -1.725", "H -0.172 2.225 2.716", "H -0.053 -0.103 3.407", "H -2.170 0.855 2.737", "H 0.497 -2.369 -1.720", "H 0.519 -2.966 0.717", "H -1.666 -2.733 -0.494", "H 3.062 0.779 3.487", "H 4.601 -0.142 2.067", "H 2.766 -1.347 2.700", "H -1.357 -0.900 -3.333", "H 1.920 0.818 0.248", "H -0.194 0.129 -3.300", "H 1.868 1.130 -3.499", "H 1.501 0.626 -2.069", "H -4.017 0.609 1.149", "H -3.223 0.746 -0.169"], "intermediate 2": ["O 0.057 0.917 -1.409", "Ge -0.196 -0.748 -0.689", "Si -2.583 -0.992 -0.617", "Ge 1.233 -2.339 -1.868", "Si -1.916 0.622 2.843", "O 2.797 1.222 -1.607", "O -1.097 2.954 0.034", "O 2.939 0.481 1.021", "O 0.498 -0.676 1.000", "H 1.022 1.085 -1.551", "H -3.047 -1.367 -1.979", "H -3.231 0.281 -0.221", "H -2.946 -2.073 0.330", "H 0.896 -2.320 -3.371", "H 2.710 -1.947 -1.672", "H 1.003 -3.757 -1.314", "H -1.771 1.032 4.307", "H -2.419 1.978 2.336", "H -3.288 -0.033 2.960", "H 3.098 0.469 -2.139", "H -1.476 2.516 0.816", "H -0.672 2.222 -0.476", "H 2.946 0.939 -0.668", "H 2.050 0.037 1.078", "H -0.189 -0.288 1.636", "H 3.583 -0.215 1.221"], "saddle 2": ["O -0.708 2.228 -0.324", "Ge -0.791 0.525 0.347", "Si -2.982 -0.238 -0.280", "Ge -0.208 0.595 2.723", "Si -0.657 -1.928 -2.946", "O 1.825 3.129 0.510", "O 1.620 -2.309 1.090", "O 2.802 0.835 -0.611", "O 0.473 -0.440 -0.495", "H 0.141 2.647 -0.049", "H -3.116 -1.682 0.036", "H -3.232 -0.025 -1.728", "H -4.004 0.516 0.496", "H 1.190 1.220 2.906", "H -1.230 1.436 3.517", "H -0.187 -0.833 3.308", "H -1.220 -1.068 -4.056", "H 0.293 -2.820 -3.715", "H -1.810 -2.873 -2.694", "H 2.258 2.314 0.147", "H 1.196 -2.205 1.955", "H 1.180 -1.624 0.517", "H 1.795 2.980 1.468", "H 1.941 0.319 -0.586", "H 0.025 -1.042 -1.499", "H 3.407 0.341 -0.039"], "the products' complex": ["O -0.028 1.386 -2.402", "Ge -0.040 0.037 -1.105", "Si -1.124 -1.854 -2.139", "Ge 2.332 -0.249 -0.512", "Si 0.014 -1.647 2.652", "O -3.316 -0.392 0.610", "O 1.066 3.568 -1.003", "O 0.251 2.556 1.494", "O -1.008 0.732 0.177", "H 0.540 1.152 -3.153", "H -0.296 -2.362 -3.267", "H -1.309 -2.956 -1.160", "H -2.453 -1.456 -2.672", "H 3.212 -0.078 -1.771", "H 2.776 0.798 0.531", "H 2.608 -1.652 0.071", "H 0.497 -2.644 3.642", "H 0.960 -0.508 2.611", "H -0.063 -2.288 1.319", "H -3.161 -1.054 1.299", "H 0.700 2.851 -1.568", "H 0.834 3.278 -0.091", "H -2.409 0.033 0.451", "H 0.998 2.113 1.923", "H -1.331 -1.174 3.060", "H -0.250 1.808 1.005"], "held point 2": ["O -1.395 -0.832 -0.654", "Ge -0.010 -0.323 0.424", "Si 0.892 -2.246 1.554", "Ge 1.470 1.246 -0.734", "Si 0.374 -3.245 -2.145", "O -0.903 0.756 1.626", "O 0.863 2.573 2.788", "O -2.203 1.461 -2.016", "O -2.040 2.952 0.395", "H -1.037 -1.605 -1.189", "H -0.167 -3.269 1.737", "H 1.402 -1.822 2.886", "H 2.013 -2.802 0.760", "H 0.977 2.687 -0.511", "H 1.471 0.922 -2.238", "H 2.900 1.104 -0.181", "H 0.058 -3.730 -3.560", "H 0.643 -4.618 -1.533", "H 1.832 -2.870 -2.400", "H -1.495 0.267 2.221", "H 1.213 3.026 2.005", "H 0.223 1.924 2.420", "H -2.176 2.065 -1.242", "H -1.936 0.596 -1.630", "H -1.648 2.190 0.884", "H -1.318 3.595 0.331"]}, "run_times": ["search by a learned potential (OrbMol-v2) plus a model of solvation (26 atoms): 767 s on 32 vCPUs (AMD EPYC).", "convergence of saddles, with the descents to their ends, by B3LYP-D4 in C-PCM water, in PySCF, 5 runs (26 atoms): 497 to 1,750 s each on 8 vCPUs (AMD EPYC, Intel Xeon).", "relaxation of the lowest candidates by B3LYP-D4 in C-PCM water, in PySCF, 5 runs (15 to 26 atoms): 137 to 578 s each on 8 vCPUs (AMD EPYC, Intel Xeon).", "vibrations by B3LYP-D4 in C-PCM water, in PySCF, 10 runs (13 to 26 atoms): 183 to 1,319 s each on 16 vCPUs (AMD EPYC, Intel Xeon).", "def2-TZVPD single points in PySCF, in four functionals in SMD water, and in ωB97M-V also in C-PCM and a vacuum, 15 runs (3 to 26 atoms): 18 to 1,143 s each on 4 vCPUs (AMD EPYC, Intel Xeon).", "search by a learned potential (OrbMol-v2) plus a model of solvation, 3 runs (11 to 15 atoms): 43 to 298 s each on 16 vCPUs (AMD EPYC).", "relaxation of the lowest candidates by B3LYP-D4 in C-PCM water, in PySCF, 4 runs (3 to 13 atoms): 15 to 245 s each on 4 vCPUs (AMD EPYC).", "vibrations by B3LYP-D4 in C-PCM water, in PySCF, 3 runs (3 to 11 atoms): 7 to 101 s each on 4 vCPUs (AMD EPYC).", "search by a learned potential (OrbMol-v2) plus a model of solvation, 2 runs (3 to 5 atoms): 10 to 16 s each on 4 vCPUs (AMD EPYC)."]}